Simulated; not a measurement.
{"series": "Capture at the levels of Ge_i in SiGe, ordered as zinc blende (the real alloy is random)", "what_changes": "the charge", "about": "These values are gathered from the members' own records, and the series may have further members that aren't given here. A pair of members is compared in the methods that have both. The methods disagree on it if two put it in opposite orders, each by more than any stated margin, and it's otherwise too close to tell if one is within that margin. Signs are counted likewise. A percentage is null where the mean size is within the margin. Agreement between methods doesn't show that they're right.", "quantities": [{"quantity": "the level above the valence band, in eV", "methods_and_checks": ["DFT, in supercells of 120 to 224 sites, with the screened hybrid HSE06, r²SCAN with 1/ε∞ of exact exchange (DD-r²SCAN), the middle-range hybrid HISS and plain r²SCAN. Each has its own band edges and its own curves, along the line between the two charges' minima. A small v is a vacancy. HSE06's levels passed their lab check, missing 55 measured ones, mostly in Si, Ge and GaN, by 0.13 eV on average (10% of the gap), while HISS's and r²SCAN's failed it. HSE06's differences within a host missed by 0.14 eV, nearly their own mean size, its only three in oxides were about 0.4 eV too shallow, and no gate oxide or silicon nitride was checked."], "members": [{"member": "(+2/+1)", "note": "+1 is never the stable charge.", "HSE06": 0.81, "DD-r²SCAN": 0.73, "HISS": 0.99, "r²SCAN": 0.54}, {"member": "(+1/0)", "note": "+1 is never the stable charge. Its own record has further notes. It's outside the gap in r²SCAN."}]}, {"quantity": "the mean of the two charges' relaxation energies, in eV", "methods_and_checks": ["DFT, in supercells of 120 to 224 sites, with the screened hybrid HSE06, r²SCAN with 1/ε∞ of exact exchange (DD-r²SCAN), the middle-range hybrid HISS and plain r²SCAN. Each has its own band edges and its own curves, along the line between the two charges' minima. A small v is a vacancy. These missed their lab check: 20 in HSE06, mostly in GaN, were too large by 0.17 eV on average (53% of their mean), as an offset and not a factor, though changes within a host were good to 28%."], "members": [{"member": "(+2/+1)", "note": "+1 is never the stable charge.", "HSE06": 0.09, "DD-r²SCAN": 0.09, "r²SCAN": 0.05}, {"member": "(+1/0)", "note": "+1 is never the stable charge. Its own record has further notes. r²SCAN's rests on an extended curve.", "HSE06": 0.36, "DD-r²SCAN": 0.36, "HISS": 0.37}]}, {"quantity": "the classical barrier to capturing an electron, in eV, where the level is in the gap and the curves give one under 2.5", "methods_and_checks": ["DFT, in supercells of 120 to 224 sites, with the screened hybrid HSE06, r²SCAN with 1/ε∞ of exact exchange (DD-r²SCAN), the middle-range hybrid HISS and plain r²SCAN. Each has its own band edges and its own curves, along the line between the two charges' minima. A small v is a vacancy. These missed their lab check: half of 16 in HSE06 were 0.12 to 2.3 eV where the measured activation energy is under 0.09, so a high one doesn't show that the real capture is slow."], "members": [{"member": "(+2/+1)", "note": "+1 is never the stable charge. HSE06's, DD-r²SCAN's and HISS's rest on an extended curve."}, {"member": "(+1/0)", "note": "+1 is never the stable charge. Its own record has further notes. HSE06's and HISS's rest on an extended curve."}]}, {"quantity": "the classical barrier to capturing a hole, in eV, where the level is in the gap and the curves give one under 2.5", "methods_and_checks": ["DFT, in supercells of 120 to 224 sites, with the screened hybrid HSE06, r²SCAN with 1/ε∞ of exact exchange (DD-r²SCAN), the middle-range hybrid HISS and plain r²SCAN. Each has its own band edges and its own curves, along the line between the two charges' minima. A small v is a vacancy. These missed their lab check: half of 16 in HSE06 were 0.12 to 2.3 eV where the measured activation energy is under 0.09, so a high one doesn't show that the real capture is slow."], "members": [{"member": "(+2/+1)", "note": "+1 is never the stable charge. HSE06's and r²SCAN's rest on an extended curve."}, {"member": "(+1/0)", "note": "+1 is never the stable charge. Its own record has further notes.", "HSE06": 0.04, "DD-r²SCAN": 0.03, "HISS": 0.0}]}]}